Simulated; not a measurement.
{"formula": "Mg30NiVO32", "space_group": "P4/mmm", "property": "magnetic ground state among collinear orders", "method": {"name": "r²SCAN+U (U = 2.4 eV on Ni and 1 eV on V)", "program": "dft", "known_error": "On oxides and halides with a U in our tests, it told rightly whether a magnet has a net moment or is an antiferromagnet in 158 of 184, missed measured ordered moments by 0.3 μB on average, and gave an order to 10 of 11 that really have none. Its competing phases and elements may have used any of our builds. Put on one zero, their energies agreed within 0.13 meV per atom in nine of ten, but about one magnetic run in fifty ended in another state."}, "notes": ["The moments are spins alone, and a site's is that within a sphere whose radius is about 0.4 of its atom's shortest bond.", "A label such as O1 counts that element's sites, in the structure's order.", "In our tests on oxides, the gap in r²SCAN with a U missed measured ones by 0.5 eV on average, and was about as often too wide as too narrow."], "caution": "Some of these results are doubtful; see the notes after them.", "structure": {"cell": {"a": 8.417, "c": 8.417}, "sites": [["Mg", "1a", 0, 0, 0], ["Mg", "1c", 0.5, 0.5, 0], ["Mg", "2e", 0, 0.5, 0.5], ["Mg", "2f", 0, 0.5, 0], ["Mg", "4j", 0.2499, 0.2499, 0], ["Mg", "4k", 0.249, 0.249, 0.5], ["Mg", "8s", 0.2495, 0, 0.2505], ["Mg", "8t", 0.2494, 0.5, 0.2496], ["Ni", "1b", 0, 0, 0.5], ["V", "1d", 0.5, 0.5, 0.5], ["O", "2g", 0, 0, 0.2487], ["O", "2h", 0.5, 0.5, 0.2455], ["O", "4i", 0, 0.5, 0.2497], ["O", "4l", 0.2497, 0, 0], ["O", "4m", 0.2507, 0, 0.5], ["O", "4n", 0.2495, 0.5, 0], ["O", "4o", 0.2453, 0.5, 0.5], ["O", "8r", 0.25, 0.25, 0.2504]], "relaxed_in": "r²SCAN+U (U = 2.4 eV on Ni and 1 eV on V)", "starting_structure": "a calculated one from the Materials Project"}, "values": {"magnetic_order": "ferromagnetic", "kind_of_order_is_decided_in_this_method": false, "net_moment_μB_per_formula_unit": 5.0, "magnetisation_T": 0.098, "site_moments_μB": {"Ni": 1.69, "V": 2.23, "O1": 0.04, "O5": 0.04}}, "ground_state": {"method": "r²SCAN+U", "program": "dft", "energy_above_hull_meV_per_atom": 16}, "notes_on_the_results": {"notes": ["The lowest orders that were compared lie within 1 meV per magnetic atom of each other, so in this method the crystal would order only below about 10 K, if at all, unless other pairs of spins couple more strongly.", "The lowest calculated mixture of competing phases rests on the fitted energy of Ni, with which that metal's compounds are usually off by 0.1 eV for each of its atoms, and seldom by over 0.3. Alloys and other metal-rich compounds of Ni are left out in r²SCAN+U, and one of them might lower the mixture.", "The magnetic order is undecided, since the lowest states are too close to rank with confidence. One of them has opposed spins and no net moment, and the values are for another.", "This is the lowest state found from seven collinear starts. With the full k-points, and relaxed only where that promised a gain, the best other state, in which the share of pairs that are opposed is none of Ni–V at 5.95 Å and all of Ni–Ni at 8.42 Å, lies within 0.1 meV per Ni or V atom of it."]}}